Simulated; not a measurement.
{"formula": "LiCaSi2", "space_group": "Pnma", "property": "electric field gradients and quadrupole couplings", "method": {"name": "r²SCAN", "program": "dft", "known_error": "In our tests on 74 crystals, 83 quadrupole couplings of various elements lay typically 10% from the measured ones, and within 25% four times in five, though small ones can be far off."}, "notes": ["The gradients are for atoms at rest. Vzz is the tensor's principal value of largest size. A coupling is the size of eQVzz/h, for the isotope's tabulated quadrupole moment Q (Stone, IAEA, INDC(NDS)-0833, 2021). A site's number counts its element's sites in the structure's order."], "caution": "Some of these results are doubtful; see the notes after them.", "structure": {"cell": {"a": 7.953, "b": 3.802, "c": 10.638}, "sites": [["Li", "4c", 0.0011, 0.25, 0.1119], ["Ca", "4c", 0.3671, 0.25, 0.8641], ["Si", "4c", 0.2688, 0.25, 0.5685], ["Si", "4c", 0.3328, 0.25, 0.1734]], "relaxed_in": "r²SCAN", "starting_structure": "a measured one from the Crystallography Open Database"}, "values": {"sites": {"Li": {"Vzz_1e21_V_per_m2": 0.07, "asymmetry": 0.83, "Vzz_axis": "along b", "isotope": "7Li", "quadrupole_coupling_size_MHz": 0.067, "highest_NQR_line_MHz": 0.037}, "Ca": {"Vzz_1e21_V_per_m2": 1.78, "asymmetry": 0.95, "isotope": "43Ca", "quadrupole_coupling_size_MHz": 1.76, "highest_NQR_line_MHz": 0.34}, "Si1": {"Vzz_1e21_V_per_m2": -0.86, "asymmetry": 0.09}, "Si2": {"Vzz_1e21_V_per_m2": -1.12, "asymmetry": 0.25}}}, "ground_state": {"method": "r²SCAN", "program": "dft", "energy_above_hull_meV_per_atom": 0, "magnetic_order": "none"}, "notes_on_the_results": {"notes": ["At Ca, Si1 and Si2, a coarser mesh of k-points may change the gradient by up to a quarter, or by 0.04 × 10²¹ V/m² where it is small.", "Where the asymmetry is near 1, Vzz's sign and axis say little."]}, "run_times": {"this_property": ["r²SCAN single point with electric field gradients, 2 runs (16 atoms): 6 s (300 k-points) and 12 s (576 k-points) on 16 vCPUs (AMD EPYC)."]}}